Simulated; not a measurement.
{"formula": "YCuP2", "space_group": "P4/nmm", "property": "phonon spectrum", "method": {"name": "harmonic phonons by finite displacements in r²SCAN", "program": "Our DFT code for the forces and phonopy 4.13 for the interpolation, with our own scripts for the force constants and sums", "known_error": "In our tests of r²SCAN, 11 of 136 crystals with a measured structure had an imaginary mode, and in 7 crystals whose lowest mode was at 20i to 73i cm⁻¹, VASP's lay within 9 cm⁻¹ of it."}, "notes": ["The force constants are from frozen waves at 7 distinct wavevectors, on a superlattice that is at least 10 Å across.", "The electrons are smeared by 0.15 eV, which weakens any anomaly that comes from the Fermi surface.", "The zone's boundary is listed only where a wave doubles the cell.", "In a metal an imaginary mode can depend on the functional: in our test on a compound without moments, one of about 70i cm⁻¹ in r²SCAN was a real 75 in PBEsol.", "The k-points can move a metal's low modes far: in our tests a denser mesh raised one by half in one metal, and made a large imaginary one real in another.", "The dispersion's lines are in the reciprocal axes of the conventional cell, and run from Γ up to the wave that doubles the primitive cell. A point with * is interpolated, which is least sure for the lowest branches, and can make a real mode imaginary.", "A negative frequency is an imaginary one.", "The remaining notes are on the crystal's structure and ground state.", "A real form can lie above another if it is made at high pressure or temperature. DFT can also misrank two forms, as r²SCAN puts rutile above anatase, and hcp Co above bcc."], "caution": "Some of these results are doubtful; see the notes after them.", "values": {"has_imaginary_modes": true, "most_imaginary_frequency_cm-1": -195, "most_imaginary_at": "Z", "highest_frequency_cm-1": 343, "optical_frequencies_at_gamma_cm-1": [-191, -191, 114, 114, 114, 114, 138, 155, 162, 162, 171, 172, 172, 254, 272, 272, 285, 300, 301, 314, 314], "frequencies_at_zone_boundary_cm-1": {"Z": [-195, -195, 61, 61, 71, 71, 90, 100, 138, 138, 138, 154, 154, 176, 176, 185, 270, 273, 273, 275, 303, 303, 314, 314], "A": [-180, -180, 123, 123, 130, 130, 162, 162, 165, 165, 172, 172, 176, 176, 203, 203, 275, 275, 289, 289, 322, 322, 339, 339], "M": [-172, -172, 123, 123, 129, 129, 162, 162, 165, 165, 172, 172, 177, 177, 203, 203, 274, 274, 289, 289, 323, 323, 340, 340], "X": [117, 117, 125, 125, 131, 131, 136, 136, 156, 156, 191, 191, 200, 200, 242, 242, 268, 268, 290, 290, 297, 297, 342, 342], "R": [117, 117, 127, 127, 128, 128, 135, 135, 155, 155, 194, 194, 200, 200, 240, 240, 268, 268, 290, 290, 298, 298, 341, 341]}, "dispersion_cm-1": {"(ζ, 0, 0)": {"ζ = 0": [-191, -191, 0, 0, 0, 114, 114, 114, 114, 138, 155, 162, 162, 171, 172, 172, 254, 272, 272, 285, 300, 301, 314, 314], "ζ = 1/8*": [-166, -158, 42, 47, 70, 118, 118, 119, 119, 138, 161, 163, 169, 169, 172, 182, 255, 274, 281, 285, 298, 302, 312, 319], "ζ = 1/4*": [-75, 30, 78, 101, 110, 124, 129, 130, 135, 145, 161, 163, 166, 180, 188, 212, 259, 278, 286, 287, 298, 307, 310, 331], "ζ = 3/8*": [105, 106, 113, 116, 122, 136, 136, 145, 158, 160, 165, 179, 180, 204, 209, 240, 263, 277, 283, 291, 299, 300, 330, 341], "ζ = 1/2": [117, 117, 125, 125, 131, 131, 136, 136, 156, 156, 191, 191, 200, 200, 242, 242, 268, 268, 290, 290, 297, 297, 342, 342]}, "(ζ, ζ, 0)": {"ζ = 0": [-191, -191, 0, 0, 0, 114, 114, 114, 114, 138, 155, 162, 162, 171, 172, 172, 254, 272, 272, 285, 300, 301, 314, 314], "ζ = 1/8*": [-188, -40, 59, 63, 92, 118, 121, 123, 131, 137, 164, 165, 167, 169, 171, 195, 256, 279, 284, 286, 296, 301, 316, 319], "ζ = 1/4*": [-182, 100, 107, 117, 133, 133, 139, 143, 148, 153, 165, 168, 177, 184, 207, 231, 265, 283, 288, 290, 303, 315, 324, 326], "ζ = 3/8*": [-175, -83, 118, 126, 131, 131, 152, 153, 157, 164, 169, 176, 176, 185, 198, 235, 278, 281, 281, 287, 316, 326, 334, 335], "ζ = 1/2": [-172, -172, 123, 123, 129, 129, 162, 162, 165, 165, 172, 172, 177, 177, 203, 203, 274, 274, 289, 289, 323, 323, 340, 340]}, "(0, 0, ζ)": {"ζ = 0": [-191, -191, 0, 0, 0, 114, 114, 114, 114, 138, 155, 162, 162, 171, 172, 172, 254, 272, 272, 285, 300, 301, 314, 314], "ζ = 1/8*": [-192, -192, 17, 17, 25, 104, 104, 122, 122, 138, 148, 161, 161, 173, 173, 175, 256, 273, 273, 284, 300, 301, 314, 314], "ζ = 1/4*": [-193, -193, 34, 34, 50, 93, 93, 130, 130, 133, 138, 158, 158, 174, 174, 180, 260, 273, 273, 282, 301, 302, 314, 314], "ζ = 3/8*": [-194, -194, 50, 50, 73, 81, 81, 116, 135, 135, 138, 155, 155, 175, 175, 184, 266, 273, 273, 278, 302, 303, 314, 314], "ζ = 1/2": [-195, -195, 61, 61, 71, 71, 90, 100, 138, 138, 138, 154, 154, 176, 176, 185, 270, 273, 273, 275, 303, 303, 314, 314]}}, "density_of_states": {"bin_width_cm-1": 20, "percent_of_modes": [0, 0, 1, 1, 3, 6, 14, 11, 11, 7, 3, 2, 2, 8, 11, 6, 7, 1], "percent_imaginary": 4.6}, "mean_frequency_cm-1": null, "zero_point_energy_meV_per_atom": null, "vibrational_entropy_J_per_K_mol_atoms": null, "isochoric_heat_capacity_J_per_K_mol_atoms": null}, "structure": {"origin_choice": 2, "cell": {"a": 3.716, "c": 9.772}, "sites": [["Y", "2c", 0.25, 0.25, 0.2688], ["Cu", "2a", 0.75, 0.25, 0], ["P", "2b", 0.75, 0.25, 0.5], ["P", "2c", 0.25, 0.25, 0.8478]], "relaxed_in": "r²SCAN", "starting_structure": "a measured one from the Crystallography Open Database"}, "ground_state": {"method": "r²SCAN", "program": "our DFT code", "energy_above_hull_meV_per_atom": 29, "magnetic_order": "none"}, "notes_on_the_results": {"notes": ["The imaginary modes weren't calculated again with more k-points, although too few can make one where the bands are steep.", "There are imaginary modes at 5 of the 7 wavevectors that were calculated. The lowest calculated mode is 195i cm⁻¹ at Z. It has 98% of its kinetic energy on P, and moves the atoms mostly perpendicular to c. P moves furthest. So the crystal, as calculated, would distort at 0 K, unless zero-point motion prevents it. Heat can make such a structure stable, which harmonic phonons can't show.", "The sums over the modes don't count as values, since they need every mode to be real. With every imaginary mode, which is 4.6% of all, taken as a real one of the same size, the sums over the zone give a mean frequency of 200 cm⁻¹, a zero-point energy of 37.2 meV per atom, and at 298 K an entropy of 29.0 and a heat capacity of 22.9 J/(K·mol of atoms). The lowest gap in the spectrum runs from 246 to 254 cm⁻¹.", "The remaining notes are on the crystal's structure and ground state.", "The crystal's relaxation began in space group Cmme with 8 atoms in the primitive cell, and ended within 0.03 Å of the higher symmetry of space group P4/nmm.", "Another structure of this formula, one built by analogy in space group Pnma, lies 18 meV per atom below the crystal."]}, "run_times": {"this_property": ["Our DFT code, r²SCAN single point (8 atoms, 1,024 k-points): 21 s on 4 vCPUs (AMD EPYC).", "Our DFT code, r²SCAN single point, 30 runs: from 24 s (8 atoms, 1,024 k-points) to 2.5 min (32 atoms, 256 k-points) on 16 vCPUs (AMD EPYC), summing to 32 min.", "phonopy, phonon spectrum and thermal properties from given force constants (8 atoms): 2 s on 4 vCPUs (AMD EPYC).", "phonopy, phonon density of states from given force constants (8 atoms): 2 s on 4 vCPUs (AMD EPYC).", "phonopy, phonon dispersion from given force constants (8 atoms): 2 s on 4 vCPUs (AMD EPYC).", "Together these used 8.5 vCPU-hours."]}}